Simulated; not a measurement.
{"formula": "CaFe2Br8", "space_group": "C2/m", "property": "electric field gradients and quadrupole couplings", "method": {"name": "r²SCAN+U+rVV10 (U = 2.5 eV on Fe)", "program": "dft", "known_error": "In our tests on 74 crystals, none a known magnet or with a U, 83 quadrupole couplings lay typically 10% from the measured ones, but small ones can be far off, and in four salts with nearly degenerate d orbitals Fe's Mössbauer splittings were mostly 1.6 to 3 times too large."}, "notes": ["The gradients are for atoms at rest. Vzz is the tensor's principal value of largest size. A coupling is the size of eQVzz/h, for the isotope's tabulated quadrupole moment Q (Stone, IAEA, INDC(NDS)-0833, 2021). A site's number counts its element's sites in the structure's order.", "The gradients are those of the magnetic state, whose order, uneven filling of the orbitals or slight distortion can give a site a gradient or an asymmetry that the structure's symmetry forbids. Where it makes a site's atoms differ, the largest is given. An NQR line leaves out the hyperfine field of that order, which would split it.", "The remaining notes are on the crystal's structure and ground state.", "In our tests on five chlorides and bromides, the gap in r²SCAN with a U was up to 1.5 eV too narrow.", "r²SCAN+U+rVV10 can choose the wrong magnetic order, or give one to a crystal that really has none."], "caution": "The crystal's structure or ground state is in some doubt; see the notes after the results.", "structure": {"cell": {"a": 13.808, "b": 7.906, "c": 6.567, "beta": 95.28}, "sites": [["Ca", "2a", 0, 0, 0], ["Fe", "4i", 0.1806, 0, 0.6291], ["Br", "4i", 0.1785, 0, 0.2676], ["Br", "4i", 0.3407, 0, 0.7613], ["Br", "8j", 0.0926, 0.2363, 0.7434]], "relaxed_in": "r²SCAN+U+rVV10 (U = 2.5 eV on Fe)", "starting_structure": "a calculated one from the Alexandria database"}, "values": {"sites": {"Ca": {"Vzz_1e21_V_per_m2": -0.89, "asymmetry": 0.36, "isotope": "43Ca", "quadrupole_coupling_size_MHz": 0.881, "highest_NQR_line_MHz": 0.186}, "Fe": {"Vzz_1e21_V_per_m2": -3.97, "asymmetry": 0.44}, "Br1": {"Vzz_1e21_V_per_m2": 22.4, "asymmetry": 0.23, "Vzz_axis": "towards a neighbouring Fe", "isotope": "79Br", "quadrupole_coupling_size_MHz": 168, "highest_NQR_line_MHz": 84.5}, "Br2": {"Vzz_1e21_V_per_m2": 21.1, "asymmetry": 0.03, "Vzz_axis": "towards a neighbouring Fe", "isotope": "79Br", "quadrupole_coupling_size_MHz": 157, "highest_NQR_line_MHz": 78.6}, "Br3": {"Vzz_1e21_V_per_m2": 20.6, "asymmetry": 0.55, "Vzz_axis": "towards a neighbouring Fe", "isotope": "79Br", "quadrupole_coupling_size_MHz": 154, "highest_NQR_line_MHz": 80.8}}}, "ground_state": {"method": "r²SCAN+U+rVV10", "program": "dft", "energy_above_hull_meV_per_atom": 46, "magnetic_order": "antiferromagnetic"}, "notes_on_the_results": {"notes": ["By Löwdin's projections, Br1's p orbital along the axis of Vzz holds 1.71 electrons, and the two across it 1.88 each on average; Br2's p orbital along the axis of Vzz holds 1.70 electrons, and the two across it 1.88 each on average; Br3's p orbital along the axis of Vzz holds 1.71 electrons, and the two across it 1.87 each on average. These counts move charge from anions to cations, so they compare only between sites with like neighbours, and to about 0.03 electron. In our tests an imbalance of under 0.2 electron followed the gradient poorly.", "The remaining notes are on the crystal's structure and ground state.", "The crystal's relaxation moved far from the starting structure."]}, "run_times": {"this_property": ["r²SCAN+U+rVV10 single point with electric field gradients (22 atoms, 60 k-points, spin-polarised): 54 s on 16 vCPUs (Intel Xeon).", "r²SCAN+U+rVV10 single point (22 atoms, 60 k-points, spin-polarised): 40 s on 16 vCPUs (AMD EPYC).", "Together these used 25 vCPU-minutes."]}}